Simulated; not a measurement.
{"formula": "Ca3NiAu", "space_group": "C2/m", "property": "plasma frequency and Fermi velocity", "method": {"name": "r²SCAN", "program": "The DFT code and BoltzTraP2 26.3.1", "known_error": "In our tests on 28 metals, its plasma frequencies missed the measured ones by 13% in the median and were mostly too high, most of all in the magnets Fe and FeSn, at 1.7 and 2.6 times the measured."}, "notes": ["BoltzTraP2 interpolated the bands from 4858 irreducible k-points. The sums over the Fermi surface are at 300 K, without spin–orbit coupling. The plasma frequency is Drude's, unscreened. All electrons are taken to have one mean free path λ, which isn't calculated. Correlations that make electrons heavier are left out."], "structure": {"cell": {"a": 15.811, "b": 4.023, "c": 8.306, "beta": 91.88}, "sites": [["Ca", "4i", 0.0548, 0, 0.1853], ["Ca", "4i", 0.242, 0, 0.8109], ["Ca", "4i", 0.3923, 0, 0.4372], ["Ni", "4i", 0.2209, 0, 0.4523], ["Au", "4i", 0.4029, 0, 0.073]], "relaxed_in": "r²SCAN", "starting_structure": "a calculated one from the Alexandria database"}, "values": {"plasma_frequency_eV": 2.77, "rms_fermi_velocity_1e5_m_per_s": 3.39, "resistivity_times_mean_free_path_1e-16_ohm_m2": 24.4, "lowest_plasma_frequency_eV": 2.66, "highest_plasma_frequency_eV": 2.85, "resistivity_times_mean_free_path_along_best_axis_1e-16_ohm_m2": 20.3, "resistivity_times_mean_free_path_along_worst_axis_1e-16_ohm_m2": 31.5}, "ground_state": {"method": "r²SCAN", "program": "dft", "energy_above_hull_meV_per_atom": 61, "magnetic_order": "none"}, "notes_on_the_results": {"notes": ["The plasma frequency is 2.85 eV at 8° from the normal to the bc plane, 2.80 along b and 2.66 at 8° from c, with a root mean square of 2.77. On their own k-mesh, these sums have 0.68 states per eV and atom at the Fermi level.", "The resistivity times λ is 20.3 × 10⁻¹⁶ Ω m² along b, 23.8 along [101] and 31.5 at 26° from c, with a harmonic mean of 24.4."]}, "run_times": {"this_property": ["r²SCAN single point with band energies, 13 runs (10 atoms, 200 k-points): from 12 s (bands at 80 k-points) to 68 s (bands at 1,215 k-points) on 16 vCPUs (AMD EPYC), summing to 6.2 min.", "BoltzTraP2, band interpolation and Boltzmann transport, 4 runs (10 atoms, 7 bands): from 3 s (80 irreducible k-points) to 14 s (1,679 irreducible k-points) on 4 vCPUs, summing to 24 s.", "BoltzTraP2, band interpolation and Boltzmann transport (10 atoms, 7 bands, 4,858 irreducible k-points): 64 s on 32 vCPUs (AMD EPYC).", "Together these used 2.2 vCPU-hours."]}}